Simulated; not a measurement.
{"film": "amorphous In–Ga–Zn oxide (In:Ga:Zn = 4:2:3)", "defect": "two H in an oxygen vacancy", "series": "Pairs of H in oxygen vacancies in amorphous In–Ga–Zn oxide (In:Ga:Zn = 4:2:3), from site to site", "method": "Plane-wave PAW DFT in our DFT code, at the one k-point (¼, ¼, ¼) and at the film's own fixed lattice. r²SCAN found the structures, with the middle of a smooth cutoff at 330 eV in the searches and then at 540 eV. HSE06, DD-PBE0 and HISS are single points at those structures, at 510 eV. DD-PBE0 has 1/ε∞ = 0.267 of exact exchange, by the film's calculated ε∞, and HISS is a double range-separated hybrid. An even number of electrons was relaxed without spin, and then tested for a lower magnetic state in r²SCAN, but in the hybrids only at saddles with a narrow gap. \"HSE06, relaxed\" is no single point, but has each structure converged again in HSE06. At each charge DFT relaxed starting structures about the site, and for a full shell that stayed there a learned potential proposed more. The lowest form at the site was taken, which needn't be the lowest in the cell. Where hops were searched, it then settled, step by step, into any lower minimum that it reaches with its electrons kept, either over less than 0.2 eV or, if that minimum is no hop away, by a way no higher than its lowest hop. Values are for the settled form unless they say otherwise. At charge 0 only forms with both H on metals were searched, and others may lie lower. At +2, which was searched less widely, the pair is H₂, or one H on metal with a hydroxyl near it. A formation energy has the Fermi level at the conduction edge, counts O from ½O₂ and H from ½H₂ at rest, and has Kumagai and Oba's correction for a charge's images. A level (q/q′) is the Fermi level at which those charges tie. Levels are counted from the same method's conduction edge in the perfect cell, with its atoms at rest, so a negative one is in the gap and a positive one in the band. That edge is at Γ, from a 2×2×2 mesh. Electrons that spread over more than a quarter of the atoms are the band's, and give no value. Atoms' shares and charges, lengths and harmonic wavenumbers are r²SCAN's. A free energy adds the ideal gas and three modes for each atom that comes or goes, and no other change in the film's vibrations or edges. To see whether the glass itself had relaxed, each full shell's form was undone, with any missing O put back in the best of up to 25 holes. A form one hop away wasn't, and may include such a gain. It's the end of one of the lowest few hops, and others may end lower. In, Ga and Zn count as bonded to O within 2.65, 2.35 and 2.5 Å, and to H within 2.45, 2.2 and 2.25. A bond to O is broken or made if it passes that by 0.15 Å on both sides. Coordinates are in Å from the O, the vacant site, the H or the middle of two H.", "film's_making": "The film is modelled by 6 cubic, periodic and stoichiometric cells of 168 atoms, with no surface and no hydrogen of their own. A learned potential cooled each from a melt, at 10 K/ps from 1,900 to 700 K, at no pressure. 2 more of this film's cells were dropped for beginning to crystallise. r²SCAN relaxed the cells to zero pressure, though a cube keeps a shear stress of about 1 GPa, and aged them: it put a vacancy (neutral, and +2) or a proton at each O, or a hydride beside each metal atom, relaxed, undid that and relaxed again, and kept any form that was over 0.04 eV lower with no O–O or metal–metal bond. A wider search can still find lower ones. A sputtered or ALD film isn't made so, and its structure may differ.", "known_errors": "At 34 sites r²SCAN's search was repeated with twice the effort and another seed. Of their 60 forms, 49 kept their energy within 0.05 eV. Seven came out lower, by up to 0.4 eV (about 30% of r²SCAN's gap), and four higher, by up to 0.75. Forms in five compositions were relaxed again in cells eight times as large, in r²SCAN at the lower cutoff and with no new search. Some bare vacancies then gave their electrons to the band, and fell by 0.4 to 1.5 eV (30% of r²SCAN's gap or more), so the small cell can hold forms that a film wouldn't. They were all three neutral ones whose filled level lay within 0.3 eV of the conduction edge, three of 13 from there to 0.7, and seven of nine at +1 within 0.6, but none of 13 deeper forms. With electrons kept at the defect, 39 levels moved by 0.05 eV (root mean square; 4% of that gap), and 81 formation energies by 0.06, but 20 others, in which more than five atoms move over 0.5 Å, by 0.18 (15%). At the same structures, 16 r²SCAN levels differed in VASP by 0.04 eV, and 40 formation energies by 0.07 (root mean squares; 3 and 5% of the gap). From each method's conduction edge, 29 levels lay on average 0.57 eV higher in r²SCAN than in the RPA with G₀W₀'s edge, and 0.40 higher in HSE06 (19 and 14% of G₀W₀'s gap). DD-PBE0's and HISS's differed from the RPA's by 2 and 5% of it (root mean squares), though their gaps are 17% wider.", "lab_check": "We found no measured thermodynamic level or formation energy of this defect in an amorphous film, so those and their trends with composition are unchecked. HSE06's gap of amorphous InGaZnO₄ is 21% under measured ones, and DD-PBE0's and HISS's are 8 to 9% over.", "cell": {"atoms": "In32 Ga16 Zn24 O96", "side_Å": 12.83, "film's_density_g/cm³": 6.04}, "site": "cell 1, site 121 (In2Ga2), an O that was chosen at random, apart from its cell's others", "that_O_in_the_perfect_film": {"its_metals_(and_how_many_O_each_has)": "Ga at 1.89 Å (4 O), Ga at 1.92 Å (5 O), In at 2.29 Å (5 O), In at 2.30 Å (6 O)", "Bader_charge_e": -1.32, "electron's_potential_energy_over_the_mean_at_O_eV": -0.45, "atoms_within_3.5_Å_xyz": "O 0.00 0.00 0.00; Ga -1.42 0.85 -0.91; Ga 1.60 1.05 0.07; In 0.07 -1.48 1.75; In 0.10 -1.63 -1.62; O 1.80 -0.23 1.77; O -0.73 0.21 -2.49; O -1.67 -0.47 2.34; O 1.25 2.25 -1.43; O -0.09 -2.97 0.27; O -1.61 2.62 -0.44; O -3.07 0.03 -0.62; O 2.07 -2.25 -1.10; O 3.23 0.43 -0.68; O 1.89 2.40 1.36"}, "cell's_gap_eV": {"r²SCAN": 1.17, "HSE06": 2.24, "DD-PBE0": 3.1, "HISS": 3.19, "HSE06, relaxed": 2.29}, "calculated_static_permittivity_in_the_correction": 13.1, "charges": [{"charge": "+2", "starting_structures": "31, of which 2 went to another place or bonding", "hydrogen_is": "one H on metal and a hydroxyl", "hydrogen": [{"nearest_O_Å": 2.419, "its_metals": "Ga at 1.59 Å (3 O)", "other_H_Å": 3.348, "Bader_charge_e": -0.46}, {"nearest_O_Å": 1.035, "next_O_Å": 1.5, "between_those_O_Å": 2.54, "nearest_O's_metals": "Ga at 1.96 Å (3 O), Zn at 1.99 Å (4 O), In at 2.30 Å (5 O)", "other_H_Å": 3.348, "Bader_charge_e": 0.64}], "from_the_chosen_site_Å": 1.72, "film's_change": {"furthest_move": "O by 0.62 Å", "move_over_0.5_Å": "2 O", "bonds_broken": "1 Zn–O", "bonds_made": "1 In–O"}, "atoms_within_3.5_Å_xyz": "O 0.16 0.16 -0.90; Ga -0.57 0.80 0.81; H 0.61 0.04 1.56; H -0.61 -0.04 -1.56; In 0.99 -1.84 -0.12; O -2.19 -0.08 0.81; Zn 1.38 1.53 -1.67; O -1.08 -2.46 -0.19; O 1.99 2.09 0.17; O -0.77 2.58 1.08; O -1.80 -0.36 -2.43; Zn -2.67 -1.37 -0.77; Ga 2.75 1.10 1.56", "H's_wavenumbers_cm⁻¹": [2395, 1803, 1263, 1209, 757, 619], "formation_energy_eV": {"r²SCAN": 2.46, "HSE06": 2.69, "DD-PBE0": 3.43, "HISS": 3.71, "HSE06, relaxed": 2.75}, "of_which_the_images'_correction_in_r²SCAN_eV": 0.4, "to_add_for_a_free_energy_eV": {"for its O, against 0.2 bar of O₂": {"100 °C": -0.4}, "for its H, against 0.05 bar of H₂": {"100 °C": 0.73}, "note": "Those two gases can't be in equilibrium together. In H₂, water sets a far lower potential for O, which wasn't calculated."}}, {"charge": "+1", "starting_structures": "2, of which 1 trapped their charge elsewhere in the film and 1 gave electrons to the conduction band", "no_form": "r²SCAN found none here, and the hybrids weren't tried."}, {"charge": "0", "starting_structures": "39", "hydrogen_is": "two H on metals", "hydrogen": [{"nearest_O_Å": 2.476, "its_metals": "Ga at 1.56 Å (3 O), Ga at 1.91 Å (3 O)", "other_H_Å": 2.083, "Bader_charge_e": -0.44}, {"nearest_O_Å": 2.448, "its_metals": "Ga at 1.72 Å (3 O), In at 2.09 Å (4 O), In at 2.18 Å (5 O)", "other_H_Å": 2.083, "Bader_charge_e": -0.5}], "from_the_chosen_site_Å": 0.41, "film's_change": {"furthest_move": "Ga by 0.55 Å", "move_over_0.5_Å": "1 Ga", "bonds_broken": "1 In–O and 1 Ga–O", "bonds_made": "1 In–O"}, "atoms_within_3.5_Å_xyz": "H 0.54 0.89 0.10; H -0.53 -0.89 -0.10; Ga -1.08 0.55 -0.87; O -0.11 0.05 -2.36; Ga 1.94 1.35 -0.41; In 0.25 -1.83 1.59; O 1.93 -0.61 1.54; In 0.38 -1.95 -1.76; O -1.37 -0.63 2.19; O -1.32 2.37 -0.61; O -2.82 -0.16 -0.84; Zn -0.42 3.05 1.21; O 0.20 -3.32 0.07; O 2.36 2.29 1.15; In -3.12 -1.08 1.12", "H's_wavenumbers_cm⁻¹": [1926, 1441, 956, 932, 852, 631], "formation_energy_eV": {"r²SCAN": 4.31, "HSE06": 4.12, "DD-PBE0": 4.13, "HISS": 4.3, "HSE06, relaxed": 4.11}, "a_lower_form_one_hop_away": {"hop": "H moves among the metals", "barrier_in_r²SCAN_eV": 1.45, "formation_energy_eV": {"r²SCAN": 3.91, "HSE06": 3.82, "DD-PBE0": 3.81, "HISS": 4.0}}, "to_add_for_a_free_energy_eV": {"for its O, against 0.2 bar of O₂": {"100 °C": -0.4}, "for its H, against 0.05 bar of H₂": {"100 °C": 0.65, "250 °C": 0.89}, "note": "Those two gases can't be in equilibrium together. In H₂, water sets a far lower potential for O, which wasn't calculated."}}], "level_(+2/0)_from_the_conduction_edge_eV": {"r²SCAN": 0.93, "HSE06": 0.72, "DD-PBE0": 0.35, "HISS": 0.3, "HSE06, relaxed": 0.68}, "that_level_with_the_lower_forms_one_hop_away_eV": {"r²SCAN": 0.73, "HSE06": 0.56, "DD-PBE0": 0.19, "HISS": 0.15}, "stable_charge_at_the_conduction_edge,_before_any_hop": {"r²SCAN": "+2", "HSE06": "+2", "DD-PBE0": "+2", "HISS": "+2", "HSE06, relaxed": "+2"}, "those_methods_agree_on_it": true, "formation_energy_of_this_site's_vacancy_with_no_H,_before_any_settling_elsewhere,_by_charge_eV": {"+2": {"r²SCAN": 2.95, "HSE06": 3.06, "DD-PBE0": 3.81, "HISS": 4.0, "HSE06, relaxed": 3.11}, "0": {"r²SCAN": 4.1, "HSE06": 3.98, "DD-PBE0": 4.05, "HISS": 4.59, "HSE06, relaxed": 3.97}}, "energy_of_filling_it_from_H₂,_for_each_H,_with_electrons_at_the_conduction_edge_eV": {"from charge 0 to 0": {"r²SCAN": 0.1, "HSE06": 0.07, "DD-PBE0": 0.04, "HISS": -0.15, "HSE06, relaxed": 0.07}, "from charge +2 to 0": {"r²SCAN": 0.68, "HSE06": 0.53, "DD-PBE0": 0.16, "HISS": 0.15, "HSE06, relaxed": 0.5}}, "note_on_the_runs": "A run of rough relaxations has up to four, with the time of all and the steps of the longest.", "run_times": ["rough r²SCAN relaxations of a search, in our DFT code, 23 runs (168 to 169 atoms): 52 to 552 s each on 8 vCPUs (AMD EPYC, Intel Xeon).", "relaxations with a learned potential, and not DFT, 2 runs (169 atoms): 7 s each on one shared H100.", "r²SCAN relaxation and single point, in our DFT code, 2 runs (169 atoms): 130 to 234 s each on 8 vCPUs (AMD EPYC).", "single points in HSE06, DD-PBE0, HISS, with the search for lower states, in our DFT code, 3 runs (168 to 169 atoms): 43 to 71 s each on one H200.", "HSE06 relaxation and single point, in our DFT code, 3 runs (168 to 169 atoms): 21 to 34 s each on one H200.", "r²SCAN force constants by finite differences, in our DFT code, 3 runs (168 to 169 atoms): 254 to 599 s each on 8 vCPUs (AMD EPYC).", "the molecule O₂ in each method, in our DFT code (2 atoms): 291 s on 8 vCPUs (AMD EPYC).", "the molecule H₂ in each method, in our DFT code (2 atoms): 179 s on 8 vCPUs (AMD EPYC).", "r²SCAN relaxation and single point, in our DFT code (168 atoms): 16 s on one H200.", "single points in r²SCAN, HSE06, DD-PBE0, HISS, with the search for lower states, in our DFT code (168 atoms): 123 s on one H200.", "single points in HSE06, with the search for lower states, in our DFT code (168 atoms): 40 s on one H200."]}